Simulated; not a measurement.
{"formula": "ZnGaAsS", "space_group": "R3m", "property": "surface energy and band edges", "of": {"face": "(0 1 -1 5)", "terminations": ["As, with Ga at 0.31 Å beneath it as cut", "Zn, with S at 0.32 Å beneath it as cut"]}, "method": {"name": "r²SCAN on a slab", "program": "dft"}, "notes": ["The cut breaks 3.0 Ga–As (2.41 Å), 3.0 Ga–S (2.35 Å) and 3.0 Zn–S (2.40 Å) bonds per nm², for the two new faces together.", "The slab's two sides differ, so its energy and stress are their means, and any pair of numbers is in the order of the terminations.", "The slab is bare and stoichiometric. A learned potential (PET-OMat) chose its cut.", "The remaining notes are on the crystal's structure and ground state.", "The gap in r²SCAN is typically 20 to 30% too narrow, by our tests."], "caution": "Some of these results are doubtful; see the notes after them.", "structure": {"cell": {"a": 3.922, "c": 19.163}, "sites": [["Zn", "3a", 0, 0, 0], ["Ga", "3a", 0, 0, 0.4974], ["As", "3a", 0, 0, 0.8732], ["S", "3a", 0, 0, 0.3748]], "relaxed_in": "r²SCAN", "starting_structure": "a calculated one, made by putting other elements into a structure from the Materials Project or the Crystallography Open Database and relaxing it with the learned potential PET-OMat", "slab": {"atoms": 32, "thickness_A": 20.3, "surface_cell": {"a": 3.92, "b": 8.76, "gamma": 77.1}}}, "values": {"mean_surface_energy_J_per_m2": null, "ionisation_energy_eV": null, "electron_affinity_eV": null}, "ground_state": {"method": "r²SCAN", "program": "dft", "energy_above_hull_meV_per_atom": 40, "magnetic_order": "none"}, "notes_on_the_results": {"notes": ["As cut, the slab has an electric field inside, from a polar cut or from charge that passes between its sides, and it wasn't relaxed. Another termination of this face needn't have one. Such a field tilts a slab's levels, and makes its energy depend on its thickness. So its figures are unreliable, and none is given as a value."], "on_the_method": {"known_error": "None applies, since it gives no value."}}, "run_times": {"this_property": ["The learned potential PET-OMat, first guess at the structure, which DFT may not use (4 atoms): 10 s on 4 vCPUs (Intel Xeon).", "The learned potential PET-OMat, screening and relaxations of candidate slabs, 5 runs (at most 128 atoms): from 26 s (1 face) to 2.0 min (12 faces) on 16 vCPUs (AMD EPYC), summing to 4.9 min.", "r²SCAN relaxation in a fixed cell (28 atoms, 9 k-points, cell with vacuum, 4 steps): 1.9 min on 4 vCPUs (Intel Xeon Platinum 8259CL).", "r²SCAN relaxation in a fixed cell (40 atoms, 9 k-points, cell with vacuum, 5 steps): 34 s on 16 vCPUs (AMD EPYC).", "r²SCAN single point, 10 runs: from 5 s (4 atoms, 117 k-points) to 94 s (28 atoms, 18 k-points, cell with vacuum) on 4 vCPUs, summing to 5.8 min.", "r²SCAN single point, 10 runs: from 15 s (40 atoms, 9 k-points, cell with vacuum) to 2.1 min (56 atoms, 56 k-points, cell with vacuum) on 16 vCPUs (AMD EPYC), summing to 9.6 min.", "r²SCAN single point with band energies (40 atoms, 9 k-points, bands at 20 k-points, cell with vacuum): 38 s on 16 vCPUs (AMD EPYC).", "r²SCAN single point with band energies, 2 runs (4 atoms, bands at 1 k-point): 5 s (108 k-points) and 6 s (196 k-points) on 4 vCPUs (AMD EPYC).", "HSE06 single point with band energies (4 atoms, 196 k-points, bands at 1 k-point): 9 s on 16 vCPUs (AMD EPYC).", "HSE06 single point (28 atoms, 4 k-points, cell with vacuum): 28 s on 16 vCPUs (AMD EPYC).", "Together these used 4.9 vCPU-hours.", "These runs were for 6 cuts of its faces together."]}}